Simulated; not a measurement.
{"material": "amorphous SiO₂/largely crystalline HfO₂ with an oxide layer of 50% Ba and 50% Pa", "family": "dipole layers between amorphous silica and largely crystalline hafnia", "design": {"dopant": "Ba", "codopant": "Pa", "share": 50}, "added_cations_1e14_per_cm2": {"Ba": 3.63, "Pa": 3.63}, "method": "Learned potentials made this structure. NEP89 quenched the two films, and PET-MAD relaxed them, and then, with every mass set to 25 u, melted the middle of the stack at 5000 K, held it at 3200 K for 4.5 ps, cooled it to 1400 K in 9 ps and then to 100 K, and relaxed it. r²SCAN at 500 eV (PAW, Γ point, dipole correction) then relaxed it for up to 12 steps, towards 0.12 eV/Å. Atoms tagged 0 stayed where the potentials put them, and those tagged 2 moved as one body. The undoped stacks' and crystalline oxides' values were calculated beforehand in the DFT code, with the same PAW files. A threshold shift is the vacuum step of a blank, which is the same stack with a layer of HfO₂, less this stack's.", "check_against_measurements": "This method missed its check: for six elements, differences between mean shifts were 0.32 V off, where 0.25 was allowed and predicting no change gives 0.44. That supports a large change's direction, and not its size. The other quantities are unchecked. No measured shift was compared for Ba. No measured shift was compared for Pa.", "limits": "There is no silicon channel, gate metal or fixed charge, and the layer was put at the interface by hand. The potentials have no explicit long-range electrostatics. PET-MAD's energies favour large dipoles more than r²SCAN's do, so it probably exaggerates differences between layers. The slab's free faces can set its gap. The melt's height is fixed by an assumed volume for each oxide, which the added thickness mostly repeats.", "note": "This is one small glass. Its step scatters from glass to glass by 0.6 to 1.2 V, depending on the layer, so only the mean of many is a prediction. A state's shares are as the DFT code divides it among the atoms, and another division would give other shares.", "zero_of_the_shifts": "The blank only adds HfO₂ to HfO₂, which should shift nothing, yet its vacuum step lies 0.26 ± 0.05 V from that of the stack with no layer, for an unknown cause. So the zero of these shifts is unsure by about that much, and those from the blank were mostly more negative than the measured ones.", "threshold_shift_of_all_cells_V": {"mean": -0.665, "standard_error": 0.073, "cells": 128, "mean_from_the_stack_with_no_layer": -0.401}, "r2SCAN": {"vacuum_step_hafnia_less_silica_eV": 0.2, "slab_gap_eV": 2.666, "highest_filled_state_shares": {"O": 0.95, "Si": 0.0, "Hf": 0.05, "Ba": 0.0, "Pa": 0.0}, "lowest_empty_state_shares": {"O": 0.1, "Si": 0.0, "Hf": 0.0, "Ba": 0.0, "Pa": 0.9}, "threshold_shift_V": -1.827, "largest_force_left_eV_per_angstrom": 0.093, "dopants": {"Ba": {"effective_coordination_number": 5.24, "oxygen_bond_angstrom": 2.706, "share_of_its_oxygens_on_Si": 0.5, "share_of_its_oxygens_on_Hf": 0.28}, "Pa": {"effective_coordination_number": 5.24, "oxygen_bond_angstrom": 2.161, "share_of_its_oxygens_on_Si": 0.5, "share_of_its_oxygens_on_Hf": 0.35}}, "Si_O_Si_bridges": 42, "oxygens_on_one_Si": 12, "O_O_bonds": 0}, "structure_from_the_learned_potentials": {"cell_angstrom": [10.5, 10.5, 30.0], "elements": "O O O Si O Si Si Si O O O O O O Si O Si Si O O O O O O Si O Si O O Si Si Si O Si O O O Si Si O O O O O O O O Si O O O Si O Si O O O O O O Si O Si O Si O Si O Si O Si O O O O O O O Hf O O O O O O Hf Hf Hf O Hf O Hf O O Hf O O O O O O O O O O Hf O O Hf O O O O Hf O Hf Hf O O O O Hf O Hf O O Hf O O O Hf Hf O O Hf Hf Hf Hf O Hf Hf O O Hf Ba O Pa O Ba O Ba O O Pa O Ba O O O O O Pa O O Pa O", "tags": "1010001111111110011110001100010101011111001110111010111000000010011100001121121121221222111112221212112112221122111122222121122111112122222122211111111111111111111111", "positions_angstrom": [[6.94, 7.818, 11.339], [4.009, 0.845, 5.883], [1.71, 7.816, 15.082], [4.506, 9.771, 5.998], [3.148, 3.468, 6.35], [2.521, 4.906, 6.947], [2.847, 4.67, 9.778], [9.023, 2.97, 9.388], [5.063, 1.511, 10.852], [1.216, 2.368, 12.24], [3.447, 10.208, 14.695], [9.101, 8.175, 12.944], [2.431, 5.824, 10.806], [0.126, 2.598, 15.294], [4.596, 9.402, 13.896], [4.399, 2.02, 8.243], [7.486, 9.611, 6.19], [3.996, 2.119, 9.84], [2.624, 5.614, 14.134], [1.472, 3.817, 9.796], [7.023, 0.604, 12.204], [7.993, 0.663, 6.048], [10.472, 0.589, 6.433], [8.596, 8.468, 5.775], [5.747, 0.13, 11.347], [8.562, 5.832, 11.58], [9.773, 7.464, 6.331], [3.448, 8.718, 5.287], [9.188, 4.302, 8.461], [2.671, 7.189, 13.953], [3.411, 1.947, 6.946], [0.655, 1.152, 15.854], [0.634, 7.739, 5.442], [1.272, 2.438, 10.668], [2.069, 1.305, 7.604], [2.082, 7.762, 12.496], [8.524, 2.215, 13.808], [8.55, 7.512, 11.595], [3.729, 0.964, 15.703], [7.888, 3.455, 10.456], [2.666, 6.396, 6.239], [0.243, 10.16, 8.828], [9.465, 8.23, 10.382], [3.992, 3.68, 10.304], [0.199, 10.394, 14.926], [9.349, 5.873, 6.258], [5.897, 9.824, 9.936], [2.598, 7.411, 11.01], [1.59, 8.125, 9.918], [8.902, 1.745, 8.327], [2.51, 1.492, 10.138], [9.834, 4.478, 6.972], [4.225, 7.565, 10.978], [7.315, 4.699, 11.376], [10.174, 2.237, 10.292], [1.863, 9.152, 7.127], [10.144, 7.732, 7.908], [6.03, 9.548, 5.417], [9.42, 3.087, 6.167], [0.948, 4.583, 7.121], [9.185, 1.55, 6.726], [3.348, 5.159, 8.304], [5.715, 7.071, 10.521], [7.209, 9.273, 7.752], [2.166, 7.961, 6.013], [6.09, 5.505, 10.648], [0.122, 8.536, 9.257], [6.761, 4.139, 12.773], [1.078, 0.036, 7.488], [4.611, 9.432, 7.596], [5.838, 8.989, 8.55], [5.655, 7.423, 8.939], [9.747, 6.193, 14.966], [4.62, 2.027, 14.803], [1.69, 4.352, 24.661], [3.131, 4.362, 20.878], [3.395, 6.006, 18.857], [4.129, 0.842, 24.71], [9.958, 0.791, 19.325], [5.364, 8.001, 17.221], [1.725, 2.605, 22.704], [6.082, 9.925, 18.962], [1.689, 0.851, 24.657], [6.942, 7.846, 24.661], [0.607, 7.807, 21.006], [5.567, 4.346, 23.187], [0.318, 4.348, 23.185], [8.235, 6.095, 24.285], [0.586, 4.373, 21.081], [7.202, 2.558, 20.558], [7.929, 8.322, 15.942], [1.996, 6.082, 20.605], [8.316, 4.297, 20.773], [4.132, 4.344, 24.711], [5.566, 0.844, 23.188], [9.38, 0.847, 24.713], [3.148, 7.747, 20.752], [1.727, 9.596, 22.703], [3.366, 2.678, 18.981], [9.382, 4.346, 24.711], [8.382, 7.916, 20.789], [3.566, 9.54, 19.093], [9.698, 2.599, 22.895], [8.678, 6.148, 19.072], [0.55, 2.642, 19.196], [8.233, 9.594, 24.286], [9.703, 9.6, 22.897], [4.45, 2.594, 22.898], [7.313, 9.633, 20.561], [5.82, 4.294, 21.087], [6.977, 6.097, 22.702], [9.701, 6.097, 22.892], [5.895, 5.95, 19.087], [4.598, 4.311, 19.483], [5.843, 7.899, 20.87], [9.821, 4.396, 19.403], [8.232, 2.596, 24.288], [4.452, 9.593, 22.895], [6.978, 9.591, 22.704], [6.941, 4.348, 24.658], [1.691, 7.845, 24.655], [4.524, 0.921, 19.27], [1.728, 6.093, 22.699], [9.89, 7.872, 19.251], [0.612, 0.862, 21.061], [4.452, 6.094, 22.895], [0.316, 0.85, 23.188], [8.41, 0.864, 20.744], [5.81, 0.887, 21.01], [5.861, 2.654, 19.043], [2.088, 9.552, 20.588], [1.971, 2.603, 20.59], [9.383, 7.844, 24.708], [8.647, 9.595, 18.869], [0.319, 7.846, 23.183], [5.57, 7.844, 23.188], [2.983, 6.094, 24.283], [2.982, 2.596, 24.286], [4.132, 7.844, 24.712], [7.28, 6.138, 20.551], [2.983, 9.593, 24.285], [6.975, 2.595, 22.705], [6.939, 0.845, 24.658], [4.598, 7.722, 19.212], [0.389, 4.476, 13.309], [7.04, 3.712, 15.618], [8.746, 2.766, 16.592], [7.48, 1.056, 16.111], [6.536, 6.222, 15.299], [4.632, 0.61, 17.021], [9.723, 0.4, 12.439], [0.694, 9.631, 19.173], [4.228, 7.802, 14.02], [10.016, 8.166, 15.238], [8.541, 2.553, 18.83], [1.586, 5.606, 16.735], [10.411, 7.834, 17.238], [10.224, 1.025, 17.217], [0.682, 6.01, 19.104], [2.238, 1.387, 16.167], [9.788, 4.361, 17.295], [6.553, 9.683, 16.801], [3.109, 0.87, 20.755], [5.977, 9.742, 14.649], [6.594, 2.211, 13.994], [4.698, 9.871, 12.342]]}, "structure_after_r2SCAN": {"cell_angstrom": [10.5, 10.5, 30.0], "elements": "O O O Si O Si Si Si O O O O O O Si O Si Si O O O O O O Si O Si O O Si Si Si O Si O O O Si Si O O O O O O O O Si O O O Si O Si O O O O O O Si O Si O Si O Si O Si O Si O O O O O O O Hf O O O O O O Hf Hf Hf O Hf O Hf O O Hf O O O O O O O O O O Hf O O Hf O O O O Hf O Hf Hf O O O O Hf O Hf O O Hf O O O Hf Hf O O Hf Hf Hf Hf O Hf Hf O O Hf Ba O Pa O Ba O Ba O O Pa O Ba O O O O O Pa O O Pa O", "tags": "1010001111111110011110001100010101011111001110111010111000000010011100001121121121221222111112221212112112221122111122222121122111112122222122211111111111111111111111", "positions_angstrom": [[6.937, 7.816, 11.331], [4.009, 0.845, 5.883], [1.91, 7.766, 15.071], [4.506, 9.771, 5.998], [3.148, 3.468, 6.35], [2.521, 4.906, 6.947], [2.854, 4.661, 9.775], [9.031, 2.969, 9.389], [5.098, 1.515, 10.83], [1.267, 2.333, 12.207], [3.602, 10.178, 14.658], [9.112, 8.204, 12.9], [2.401, 5.818, 10.779], [0.353, 2.651, 15.193], [4.746, 9.365, 13.862], [4.399, 2.02, 8.243], [7.486, 9.611, 6.19], [4.015, 2.113, 9.842], [2.767, 5.574, 13.999], [1.496, 3.786, 9.756], [7.091, 0.662, 12.154], [7.993, 0.663, 6.048], [10.472, 0.589, 6.433], [8.596, 8.468, 5.775], [5.811, 0.15, 11.326], [8.591, 5.855, 11.517], [9.773, 7.464, 6.331], [3.448, 8.718, 5.287], [9.188, 4.302, 8.461], [2.815, 7.153, 13.887], [3.411, 1.947, 6.946], [0.84, 1.181, 15.719], [0.634, 7.739, 5.442], [1.302, 2.415, 10.639], [2.069, 1.305, 7.604], [2.117, 7.761, 12.482], [8.656, 2.365, 13.746], [8.552, 7.532, 11.566], [3.894, 0.963, 15.619], [7.903, 3.463, 10.452], [2.666, 6.396, 6.239], [0.243, 10.16, 8.828], [9.451, 8.248, 10.352], [3.993, 3.674, 10.316], [0.414, 10.434, 14.76], [9.349, 5.873, 6.258], [5.94, 9.836, 9.918], [2.598, 7.404, 10.988], [1.585, 8.124, 9.904], [8.902, 1.745, 8.327], [2.534, 1.464, 10.112], [9.834, 4.478, 6.972], [4.222, 7.536, 10.951], [7.342, 4.729, 11.346], [10.194, 2.246, 10.277], [1.863, 9.152, 7.127], [10.144, 7.732, 7.908], [6.03, 9.548, 5.417], [9.42, 3.087, 6.167], [0.948, 4.583, 7.121], [9.185, 1.55, 6.726], [3.348, 5.159, 8.304], [5.719, 7.063, 10.515], [7.209, 9.273, 7.752], [2.166, 7.961, 6.013], [6.108, 5.5, 10.604], [0.119, 8.541, 9.253], [6.802, 4.211, 12.758], [1.078, 0.036, 7.488], [4.611, 9.432, 7.596], [5.838, 8.989, 8.55], [5.655, 7.423, 8.939], [9.896, 6.236, 14.799], [4.725, 2.05, 14.695], [1.89, 4.432, 24.483], [3.316, 4.444, 20.708], [3.565, 6.094, 18.674], [4.328, 0.923, 24.532], [10.121, 0.864, 19.158], [5.622, 8.08, 17.069], [1.925, 2.685, 22.526], [6.195, 9.946, 18.832], [1.888, 0.932, 24.479], [7.141, 7.926, 24.483], [0.801, 7.886, 20.825], [5.766, 4.426, 23.009], [0.518, 4.428, 23.007], [8.434, 6.175, 24.107], [0.774, 4.44, 20.891], [7.371, 2.63, 20.384], [8.183, 8.409, 15.855], [2.183, 6.163, 20.433], [8.497, 4.358, 20.591], [4.331, 4.425, 24.533], [5.766, 0.924, 23.01], [9.579, 0.928, 24.535], [3.338, 7.829, 20.581], [1.927, 9.676, 22.525], [3.519, 2.76, 18.806], [9.582, 4.427, 24.533], [8.567, 7.996, 20.624], [3.691, 9.614, 18.904], [9.897, 2.679, 22.717], [8.833, 6.224, 18.905], [0.71, 2.712, 18.998], [8.432, 9.674, 24.108], [9.902, 9.68, 22.719], [4.649, 2.674, 22.72], [7.481, 9.703, 20.404], [6.014, 4.385, 20.903], [7.176, 6.177, 22.524], [9.9, 6.177, 22.714], [6.064, 6.026, 18.91], [4.767, 4.393, 19.32], [6.031, 7.968, 20.701], [9.988, 4.47, 19.239], [8.431, 2.676, 24.11], [4.651, 9.674, 22.717], [7.177, 9.671, 22.526], [7.141, 4.429, 24.48], [1.89, 7.925, 24.477], [4.679, 0.994, 19.119], [1.927, 6.173, 22.521], [10.056, 7.932, 19.106], [0.794, 0.941, 20.867], [4.651, 6.174, 22.717], [0.515, 0.93, 23.01], [8.587, 0.937, 20.56], [5.998, 0.955, 20.834], [6.013, 2.725, 18.888], [2.247, 9.629, 20.406], [2.138, 2.686, 20.407], [9.582, 7.925, 24.53], [8.762, 9.66, 18.658], [0.518, 7.926, 23.005], [5.769, 7.924, 23.01], [3.182, 6.174, 24.105], [3.181, 2.676, 24.108], [4.331, 7.924, 24.534], [7.444, 6.208, 20.381], [3.182, 9.673, 24.107], [7.174, 2.675, 22.527], [7.138, 0.925, 24.48], [4.772, 7.821, 19.052], [0.49, 4.502, 13.201], [7.191, 3.757, 15.529], [8.939, 2.829, 16.432], [7.578, 1.162, 15.906], [6.794, 6.299, 15.295], [4.838, 0.651, 16.911], [9.766, 0.429, 12.409], [0.828, 9.7, 19.001], [4.361, 7.766, 13.924], [10.227, 8.187, 15.13], [8.694, 2.606, 18.619], [1.772, 5.536, 16.628], [10.571, 7.842, 17.096], [10.348, 1.039, 17.032], [0.838, 6.08, 18.947], [2.407, 1.373, 16.108], [9.903, 4.454, 17.128], [6.811, 9.754, 16.738], [3.282, 0.949, 20.585], [6.13, 9.677, 14.607], [6.717, 2.275, 13.947], [4.802, 9.852, 12.314]]}, "run_times": ["melt and quench of 2 cells with the learned potential PET-MAD, 64 runs (166 atoms): 2,533 to 7,048 s each on 4 vCPUs (AMD EPYC, Intel Xeon).", "r²SCAN relaxation, 128 runs (166 atoms): 292 to 1,799 s each on 16 vCPUs (AMD EPYC, Intel Xeon).", "HSE06 single point, 4 runs (166 atoms): 450 to 884 s each on 16 vCPUs (AMD EPYC, Intel Xeon)."]}